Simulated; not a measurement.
{"formula": "Zr4InGa", "space_group": "P4/mcc", "property": "plasma frequency and Fermi velocity", "method": {"name": "r²SCAN", "program": "The DFT code and BoltzTraP2 26.3.1", "known_error": "In our tests on 28 metals, its plasma frequencies missed the measured ones by 13% in the median and were mostly too high, most of all in the magnets Fe and FeSn, at 1.7 and 2.6 times the measured."}, "notes": ["BoltzTraP2 interpolated the bands from 1320 irreducible k-points. The sums over the Fermi surface are at 300 K, without spin–orbit coupling. The plasma frequency is Drude's, unscreened. All electrons are taken to have one mean free path λ, which isn't calculated. Correlations that make electrons heavier are left out."], "structure": {"cell": {"a": 6.837, "c": 5.566}, "sites": [["Zr", "8m", 0.1602, 0.358, 0], ["In", "2a", 0, 0, 0.25], ["Ga", "2c", 0.5, 0.5, 0.25]], "relaxed_in": "r²SCAN", "starting_structure": "a calculated one from the Alexandria database"}, "values": {"plasma_frequency_eV": 3.51, "rms_fermi_velocity_1e5_m_per_s": 3.45, "resistivity_times_mean_free_path_1e-16_ohm_m2": 14.8, "lowest_plasma_frequency_eV": 3.03, "highest_plasma_frequency_eV": 4.32, "resistivity_times_mean_free_path_along_best_axis_1e-16_ohm_m2": 10.8, "resistivity_times_mean_free_path_along_worst_axis_1e-16_ohm_m2": 18.1}, "ground_state": {"method": "r²SCAN", "program": "dft", "energy_above_hull_meV_per_atom": 63, "magnetic_order": "none"}, "notes_on_the_results": {"notes": ["The plasma frequency is 3.03 eV in the ab plane and 4.32 along c, with a root mean square of 3.51. On their own k-mesh, these sums have 0.86 states per eV and atom at the Fermi level.", "The resistivity times λ is 18.1 × 10⁻¹⁶ Ω m² in the ab plane and 10.8 along c, with a harmonic mean of 14.8."]}, "run_times": {"this_property": ["r²SCAN single point with band energies (12 atoms, 160 k-points, bands at 42 k-points): 16 s on 4 vCPUs (AMD EPYC).", "r²SCAN single point with band energies, 8 runs (12 atoms, 160 k-points): from 15 s (bands at 90 k-points) to 71 s (bands at 1,320 k-points) on 16 vCPUs, summing to 3.4 min.", "BoltzTraP2, band interpolation and Boltzmann transport, 5 runs (12 atoms): from 3 s (12 bands, 42 irreducible k-points) to 15 s (14 bands, 1,320 irreducible k-points) on 4 vCPUs (AMD EPYC), summing to 32 s.", "Together these used 58 vCPU-minutes."]}}